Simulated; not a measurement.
{"formula": "ZrSnSe3S", "space_group": "Pmn2_1", "property": "Mössbauer parameters", "of": {"nucleus": "119Sn"}, "method": {"name": "r²SCAN+rVV10", "program": "dft", "known_error": "In our tests its isomer shifts missed 27 measured ones by 0.12 mm/s on average, and its splittings were typically a quarter off, and too large for tin(II)."}, "notes": ["The parameters are for atoms at rest. Velocities are for the γ ray of 23.87 keV. The splitting has the sign of eQVzz, for the excited level's tabulated quadrupole moment Q of −132 mb (Stone, IAEA, INDC(NDS)-0833, 2021).", "The isomer shift is against CaSnO₃ or SnO₂, from the density at the nucleus by a straight line that is fitted to the measured shifts of 27 sites. How well it ranks similar crystals hasn't been tested.", "Spin–orbit coupling is left out, which can move the gradients at and beside Sn. In our tests it moved some heavy elements' by next to nothing, and Bi's in Bi₂Se₃ by over half."], "caution": "The crystal's structure or ground state is in some doubt; see the notes after the results.", "structure": {"cell": {"a": 3.757, "b": 6.654, "c": 12.349}, "sites": [["Zr", "2a", 0, 0.0731, 0], ["Sn", "2a", 0, 0.4392, 0.4728], ["Se", "2a", 0, 0.4261, 0.1111], ["Se", "2a", 0, 0.7475, 0.8572], ["Se", "2a", 0, 0.7767, 0.3587], ["S", "2a", 0, 0.0866, 0.6029]], "relaxed_in": "r²SCAN+rVV10", "starting_structure": "a calculated one from the Open Quantum Materials Database"}, "values": {"sites": {"Sn": {"isomer_shift_mm_per_s": 1.41, "quadrupole_splitting_mm_per_s": -0.55, "Vzz_1e21_V_per_m2": 6.66, "asymmetry": 0.02, "Vzz_axis": "along its bonds to S and Se"}}}, "ground_state": {"method": "r²SCAN+rVV10", "program": "dft", "energy_above_hull_meV_per_atom": 74, "magnetic_order": "none"}, "notes_on_the_results": {"notes": ["By Löwdin's projections, Sn's valence shell holds 1.25 s and 2.05 p electrons, of which the p orbital along the axis of Vzz holds 0.66 electrons, and the two across it 0.70 each on average. These counts move charge from anions to cations, so they compare only between sites with like neighbours, and to about 0.03 electron. In our tests an imbalance of under 0.2 electron followed the gradient poorly. In a few test crystals an s electron was worth about +3.6 mm/s of shift, and a p electron −0.4.", "The remaining notes are on the crystal's structure and ground state.", "In r²SCAN+rVV10, a gap as narrow as this crystal's is often half the real one, or less.", "Spin–orbit coupling takes the ground state's density of states at the Fermi level from 0.00 to 0.04 per eV per atom."]}, "run_times": {"this_property": ["r²SCAN+rVV10 single point with electric field gradients, 2 runs (12 atoms): 17 s (300 k-points) and 30 s (616 k-points) on 16 vCPUs (AMD EPYC).", "r²SCAN+rVV10 single point (12 atoms, 300 k-points): 32 s on 16 vCPUs (AMD EPYC).", "Together these used 21 vCPU-minutes."]}}